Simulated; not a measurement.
{"formula": "ZrNbTe3", "space_group": "C2/m", "property": "plasma frequency and Fermi velocity", "method": {"name": "r²SCAN+rVV10", "program": "Our DFT code and BoltzTraP2 26.3.1", "known_error": "In our tests on 28 metals, its plasma frequencies missed the measured ones by 13% in the median and were mostly too high, most of all in the magnets Fe and FeSn, at 1.7 and 2.6 times the measured."}, "notes": ["BoltzTraP2 interpolated the bands from 637 irreducible k-points. The sums over the Fermi surface are at 300 K, without spin–orbit coupling. The plasma frequency is Drude's, unscreened. All electrons are taken to have one mean free path λ, which isn't calculated. Correlations that make electrons heavier are left out."], "values": {"plasma_frequency_eV": 1.86, "rms_fermi_velocity_1e5_m_per_s": 3.55, "resistivity_times_mean_free_path_1e-16_ohm_m2": 53.3, "lowest_plasma_frequency_eV": 0.92, "highest_plasma_frequency_eV": 2.79, "resistivity_times_mean_free_path_along_best_axis_1e-16_ohm_m2": 24.6, "resistivity_times_mean_free_path_along_worst_axis_1e-16_ohm_m2": 179}, "structure": {"cell": {"a": 14.675, "b": 3.769, "c": 10.689, "beta": 122.8}, "sites": [["Zr", "4i", 0.079, 0, 0.42], ["Nb", "4i", 0.2587, 0, 0.903], ["Te", "4i", 0.0817, 0, 0.9314], ["Te", "4i", 0.3199, 0, 0.6789], ["Te", "4i", 0.392, 0, 0.3368]], "relaxed_in": "r²SCAN+rVV10", "starting_structure": "a calculated one from the Alexandria database"}, "ground_state": {"method": "r²SCAN+rVV10", "program": "our DFT code", "energy_above_hull_meV_per_atom": 50, "magnetic_order": "none"}, "repeats": [{"of": "a sum over the Fermi surface", "report": ["Fermi surface at 300 K, on the structure that our DFT code relaxed, by BoltzTraP2 on VASP's bands in r²SCAN+rVV10 without spin–orbit coupling.", "The plasma frequency is 2.78 eV along b, 1.33 normal to the ab plane and 0.93 along a, with a root mean square of 1.86. The root-mean-square velocity is 3.53 × 10⁵ m/s. On its own k-mesh and at 300 K, this sum has 0.26 states per eV and atom at the Fermi level.", "With one mean free path for all electrons, the resistivity times that path is 24.6 × 10⁻¹⁶ Ω m² along b, 98.4 normal to the ab plane and 175 along a, with a harmonic mean of 53.1.", "Each run chooses its own uniform k-mesh, which here has 2,400 points, so part of any difference from another run may be the mesh's."], "run_times": {"this_calculation": ["BoltzTraP2, band interpolation and Boltzmann transport, 3 runs (10 atoms, 4 bands): from 2 s (88 irreducible k-points) to 4 s (637 irreducible k-points) on 4 vCPUs (Intel Xeon), summing to 8 s."]}}], "notes_on_the_results": {"notes": ["The plasma frequency is 2.79 eV along b, 1.33 normal to the ab plane and 0.92 along a, with a root mean square of 1.86. On their own k-mesh, these sums have 0.26 states per eV and atom at the Fermi level.", "The resistivity times λ is 24.6 × 10⁻¹⁶ Ω m² along b, 99.6 normal to the ab plane and 179 along a, with a harmonic mean of 53.3."]}, "run_times": {"this_property": ["Our DFT code, r²SCAN+rVV10 single point with band energies, 5 runs (10 atoms, 225 k-points): from 12 s (bands at 88 k-points) to 23 s (bands at 637 k-points) on 16 vCPUs (AMD EPYC), summing to 91 s.", "BoltzTraP2, band interpolation and Boltzmann transport, 3 runs (10 atoms, 4 bands): from 2 s (88 irreducible k-points) to 3 s (637 irreducible k-points) on 4 vCPUs (Intel Xeon), summing to 7 s.", "Together these used 25 vCPU-minutes."]}}